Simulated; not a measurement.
{"formula": "Mg8Ni2In3", "space_group": "Cmmm", "property": "electric field gradients and quadrupole couplings", "method": {"name": "r²SCAN", "program": "our DFT code", "known_error": "In our tests on 74 crystals, 83 quadrupole couplings of various elements lay typically 10% from the measured ones, and within 25% four times in five, though small ones can be far off."}, "notes": ["The gradients are for atoms at rest. Vzz is the tensor's principal value of largest size. A coupling is the size of eQVzz/h, for the isotope's tabulated quadrupole moment Q (Stone, IAEA, INDC(NDS)-0833, 2021). A site's number counts its element's sites in the structure's order.", "Spin–orbit coupling is left out, which can move the gradients at and beside In. In our tests it moved some heavy elements' by next to nothing, and Bi's in Bi₂Se₃ by over half.", "The gradient at Ni is less sure than the known error says. In our repeats of gradients over 0.3 × 10²¹ V/m² that passed our other checks, our DFT code's and VASP's sizes differed by over a quarter at 17 of 48 sites of Ni and 12 of 44 of Ir, against 4% of all others."], "caution": "Some of these results are doubtful; see the notes after them.", "structure": {"cell": {"a": 8.363, "b": 14.03, "c": 4.681}, "sites": [["Mg", "4i", 0, 0.1821, 0], ["Mg", "4i", 0, 0.377, 0], ["Mg", "8q", 0.2162, 0.1447, 0.5], ["Ni", "4j", 0, 0.2842, 0.5], ["In", "2c", 0.5, 0, 0.5], ["In", "4g", 0.1887, 0, 0]], "relaxed_in": "r²SCAN", "starting_structure": "a calculated one from the Alexandria database"}, "values": {"sites": {"Mg1": {"Vzz_1e21_V_per_m2": 1.76, "asymmetry": 0.15, "isotope": "25Mg", "quadrupole_coupling_size_MHz": 8.45, "highest_NQR_line_MHz": 2.52}, "Mg2": {"Vzz_1e21_V_per_m2": 1.68, "asymmetry": 0.46, "isotope": "25Mg", "quadrupole_coupling_size_MHz": 8.09, "highest_NQR_line_MHz": 2.34}, "Mg3": {"Vzz_1e21_V_per_m2": -0.85, "asymmetry": 0.56, "isotope": "25Mg", "quadrupole_coupling_size_MHz": 4.11, "highest_NQR_line_MHz": 1.17}, "Ni": {"Vzz_1e21_V_per_m2": -1.81, "asymmetry": 0.39, "isotope": "61Ni", "quadrupole_coupling_size_MHz": 7.09, "highest_NQR_line_MHz": 3.63}, "In1": {"Vzz_1e21_V_per_m2": 11.1, "asymmetry": 0.88, "Vzz_axis": "along a", "isotope": "115In", "quadrupole_coupling_size_MHz": 208, "highest_NQR_line_MHz": 32.4}, "In2": {"Vzz_1e21_V_per_m2": -13.8, "asymmetry": 0.22, "Vzz_axis": "along b", "isotope": "115In", "quadrupole_coupling_size_MHz": 257, "highest_NQR_line_MHz": 42.7}}}, "ground_state": {"method": "r²SCAN", "program": "our DFT code", "energy_above_hull_meV_per_atom": 109, "magnetic_order": "none"}, "notes_on_the_results": {"notes": ["By Löwdin's projections, In1's p orbital along the axis of Vzz holds 0.86 electrons, and the two across it 1.13 each on average; In2's p orbital along the axis of Vzz holds 1.31 electrons, and the two across it 0.89 each on average. These counts move charge from anions to cations, so they compare only between sites with like neighbours, and to about 0.03 electron. In our tests such counts followed large changes of a gradient, but not always those of about 10%.", "At Mg1, Mg2, Mg3 and Ni, a coarser mesh of k-points may change the gradient by up to a quarter, or by 0.04 × 10²¹ V/m² where it is small.", "Where the asymmetry is near 1, Vzz's sign and axis say little."]}, "run_times": {"this_property": ["Our DFT code, r²SCAN single point with electric field gradients, 2 runs (13 atoms): 15 s (324 k-points) and 25 s (720 k-points) on 16 vCPUs (Intel Xeon).", "Our DFT code, r²SCAN single point (13 atoms, 324 k-points): 18 s on 16 vCPUs (Intel Xeon).", "Together these used 15 vCPU-minutes."]}}